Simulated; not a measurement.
{"formula": "C4H4Li2O6", "space_group": "P2_1/c", "property": "band gap", "method": {"name": "HSE06, without phonons or spin–orbit coupling, but for the values that name the coupling", "program": "dft"}, "notes": ["Coordinates of k are in the reciprocal axes of the conventional cell."], "structure": {"cell": {"a": 12.058, "b": 4.973, "c": 9.207, "beta": 90.51}, "sites": [["Li", "4e", 0.0541, 0.0633, 0.3029], ["Li", "4e", 0.427, 0.692, 0.2565], ["H", "4e", 0.15, 0.2178, 0.5498], ["H", "4e", 0.1633, 0.7456, 0.651], ["H", "4e", 0.3, 0.2253, 0.8842], ["H", "4e", 0.338, 0.6971, 1.0014], ["C", "4e", 0.1067, 0.5711, 0.4241], ["C", "4e", 0.1794, 0.0766, 0.0344], ["C", "4e", 0.2987, 0.0854, 0.9759], ["C", "4e", 0.3729, 0.1983, 0.0969], ["O", "4e", 0.079, 0.0517, 0.8088], ["O", "4e", 0.0812, 0.6922, 0.9544], ["O", "4e", 0.1761, 0.5557, 0.671], ["O", "4e", 0.3325, 0.6673, 0.4233], ["O", "4e", 0.3659, 0.0524, 0.6194], ["O", "4e", 0.4332, 0.0416, 0.1697]], "relaxed_in": "r²SCAN+rVV10", "starting_structure": "a measured one from the Crystallography Open Database"}, "values": {"band_gap_eV": 6.22, "gap_type": "direct", "valence_top_at": "zone-boundary point k = (0.5, 0, 0)", "conduction_bottom_at": "zone-boundary point k = (0.5, 0, 0)", "least_direct_gap_eV": 6.22, "band_gap_with_spin_orbit_eV": 6.22}, "ground_state": {"method": "r²SCAN+rVV10", "program": "dft", "energy_above_hull_meV_per_atom": 128, "band_gap_eV": 4.9, "magnetic_order": "none"}, "notes_on_the_results": {"notes": ["Spin–orbit coupling doesn't change the gap in r²SCAN on this structure, and so is taken not to change HSE06's."], "on_the_method": {"known_error": "In our tests on 19 crystals other than halides to which it gave over 6 eV, HSE06 missed the measured gap, mostly an edge of absorption, by 0.65 eV on average, and was usually too narrow."}}, "run_times": {"this_property": ["HSE06 single point with band energies (64 atoms, 8 k-points, bands at 4 k-points): 56 s on 16 vCPUs (Intel Xeon).", "r²SCAN single point, 2 runs (64 atoms): 13 s (24 k-points) and 20 s (72 k-points) on 16 vCPUs (Intel Xeon).", "r²SCAN single point with band energies, 3 runs (64 atoms, 24 k-points): from 15 s (bands at 71 k-points) to 21 s (bands at 30 k-points) on 16 vCPUs, summing to 51 s.", "r²SCAN+SOC single point with band energies (64 atoms, 24 k-points, with a search for the band edges over many further k-points): 40 s on 16 vCPUs (Intel Xeon).", "Together these used 48 vCPU-minutes.", "Of these, the runs added for a study of the band edges with spin–orbit coupling (methods run: r²SCAN, r²SCAN+SOC) used 33 vCPU-minutes.", "A calculation may also rest on runs that weren't added for it."]}}